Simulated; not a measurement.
{"material": "amorphous SiO₂/largely crystalline HfO₂ with an oxide layer of 75% Ce and 25% Lu", "family": "dipole layers between amorphous silica and largely crystalline hafnia", "design": {"dopant": "Lu", "codopant": "Ce", "share": 75}, "added_cations_1e14_per_cm2": {"Ce": 5.44, "Lu": 1.81}, "method": "Learned potentials made this structure. NEP89 quenched the two films, and PET-MAD relaxed them, and then, with every mass set to 25 u, melted the middle of the stack at 5000 K, held it at 3200 K for 4.5 ps, cooled it to 1400 K in 9 ps and then to 100 K, and relaxed it. r²SCAN at 500 eV (PAW, Γ point, dipole correction) then relaxed it for up to 12 steps, towards 0.12 eV/Å. Atoms tagged 0 stayed where the potentials put them, and those tagged 2 moved as one body. The undoped stacks' and crystalline oxides' values were calculated beforehand in the DFT code, with the same PAW files. A threshold shift is the vacuum step of a blank, which is the same stack with a layer of HfO₂, less this stack's.", "check_against_measurements": "This method missed its check: for six elements, differences between mean shifts were 0.32 V off, where 0.25 was allowed and predicting no change gives 0.44. That supports a large change's direction, and not its size. The other quantities are unchecked. No measured shift was compared for Ce. No measured shift was compared for Lu.", "limits": "There is no silicon channel, gate metal or fixed charge, and the layer was put at the interface by hand. The potentials have no explicit long-range electrostatics. PET-MAD's energies favour large dipoles more than r²SCAN's do, so it probably exaggerates differences between layers. The slab's free faces can set its gap. The melt's height is fixed by an assumed volume for each oxide, which the added thickness mostly repeats.", "note": "This is one small glass. Its step scatters from glass to glass by 0.6 to 1.2 V, depending on the layer, so only the mean of many is a prediction. A state's shares are as the DFT code divides it among the atoms, and another division would give other shares.", "zero_of_the_shifts": "The blank only adds HfO₂ to HfO₂, which should shift nothing, yet its vacuum step lies 0.26 ± 0.05 V from that of the stack with no layer, for an unknown cause. So the zero of these shifts is unsure by about that much, and those from the blank were mostly more negative than the measured ones.", "threshold_shift_of_all_cells_V": {"mean": -0.427, "standard_error": 0.062, "cells": 127, "mean_from_the_stack_with_no_layer": -0.159}, "r2SCAN": {"vacuum_step_hafnia_less_silica_eV": -1.024, "slab_gap_eV": 1.357, "highest_filled_state_shares": {"O": 0.91, "Si": 0.0, "Hf": 0.04, "Lu": 0.03, "Ce": 0.01}, "lowest_empty_state_shares": {"O": 0.03, "Si": 0.0, "Hf": 0.0, "Lu": 0.0, "Ce": 0.96}, "threshold_shift_V": -0.391, "largest_force_left_eV_per_angstrom": 0.103, "dopants": {"Ce": {"effective_coordination_number": 5.03, "oxygen_bond_angstrom": 2.229, "share_of_its_oxygens_on_Si": 0.43, "share_of_its_oxygens_on_Hf": 0.39}, "Lu": {"effective_coordination_number": 6.38, "oxygen_bond_angstrom": 2.278, "share_of_its_oxygens_on_Si": 0.08, "share_of_its_oxygens_on_Hf": 0.67}}, "Si_O_Si_bridges": 40, "oxygens_on_one_Si": 16, "O_O_bonds": 0}, "structure_from_the_learned_potentials": {"cell_angstrom": [10.5, 10.5, 29.0], "elements": "O O O O O Si Si O Si Si Si O Si Si O O O Si O Si Si O O Si Si Si O O O O O Si O O O O O O O O Si O O O Si O O O O O O O O Si O O O Si Si O Si Si Si O Si O Si O O O O O Hf O O O Hf O Hf O O O O O O O Hf O O O Hf Hf O O O O Hf O O O O O O Hf Hf O Hf O Hf O O Hf O O Hf Hf O O Hf O Hf O Hf O Hf O Hf O O Hf O Hf O O Hf O O O O O O O Hf Hf O O O O Lu O O O O O O O O Ce Ce Ce O O Ce Ce O Ce Lu", "tags": "10101100000011110010110100110001001100111010000101011100101101001011011021122222121211221221222121211111111222211122211221121112221212122121121111111111111111111111111", "positions_angstrom": [[6.781, 7.971, 12.078], [6.463, 9.793, 5.14], [8.842, 5.824, 12.51], [7.145, 3.904, 5.521], [1.593, 0.754, 12.43], [9.349, 0.829, 8.92], [5.062, 9.721, 5.978], [4.737, 3.018, 6.064], [2.286, 0.317, 6.057], [1.471, 7.931, 7.326], [6.609, 5.971, 8.413], [3.157, 4.156, 7.794], [1.367, 2.055, 13.393], [9.853, 6.058, 11.259], [1.232, 8.099, 8.904], [3.56, 9.477, 12.614], [5.326, 6.929, 8.038], [5.747, 4.28, 6.255], [0.778, 6.101, 12.073], [3.699, 2.698, 7.253], [0.307, 8.694, 10.082], [3.571, 4.879, 12.828], [3.79, 0.089, 5.421], [2.952, 3.897, 11.718], [8.681, 3.822, 6.088], [6.807, 9.943, 8.407], [10.031, 10.073, 9.713], [3.342, 0.301, 10.368], [4.597, 8.189, 5.868], [6.177, 4.528, 7.806], [0.676, 4.201, 8.432], [3.616, 1.813, 9.868], [8.748, 3.639, 7.708], [8.982, 10.395, 5.201], [9.767, 7.539, 10.537], [6.757, 6.305, 9.991], [1.889, 9.407, 6.769], [8.011, 6.479, 7.692], [9.69, 2.252, 9.639], [7.709, 0.699, 8.925], [2.124, 3.994, 9.034], [4.516, 2.015, 8.472], [8.52, 5.405, 15.354], [9.978, 0.842, 7.417], [9.97, 1.032, 5.801], [5.452, 10.163, 7.517], [8.366, 7.775, 5.378], [2.156, 2.428, 9.485], [2.732, 6.909, 7.074], [1.469, 8.99, 11.219], [0.962, 0.732, 5.193], [8.042, 0.076, 14.304], [9.266, 9.723, 16.216], [2.499, 10.207, 11.651], [9.45, 2.54, 5.442], [2.49, 1.681, 6.931], [1.578, 3.293, 12.338], [7.912, 9.303, 5.719], [7.991, 4.38, 16.5], [6.445, 9.003, 9.67], [9.066, 6.73, 6.432], [6.106, 7.714, 10.626], [4.341, 6.862, 6.729], [4.889, 5.607, 5.824], [8.416, 9.131, 14.959], [9.337, 5.275, 5.751], [9.722, 3.758, 9.017], [4.02, 2.746, 11.165], [0.046, 7.358, 6.763], [2.569, 4.81, 10.369], [9.475, 4.881, 10.165], [7.828, 9.237, 7.352], [9.658, 9.415, 22.32], [4.25, 6.063, 20.11], [1.306, 7.842, 18.509], [0.271, 0.666, 22.041], [6.99, 7.665, 23.411], [5.838, 2.415, 23.85], [4.399, 2.414, 22.331], [3.03, 9.407, 23.793], [1.974, 7.258, 14.219], [0.586, 5.916, 23.856], [0.849, 4.059, 18.467], [5.839, 5.919, 23.85], [8.902, 4.616, 17.865], [9.292, 0.742, 18.203], [6.99, 4.166, 23.416], [3.029, 5.91, 23.804], [3.943, 9.385, 20.198], [0.272, 4.164, 22.044], [9.655, 2.416, 22.323], [2.829, 7.505, 19.8], [2.993, 0.664, 21.846], [5.519, 4.164, 22.035], [3.03, 2.406, 23.809], [3.977, 7.745, 18.123], [9.657, 5.916, 22.319], [1.58, 2.359, 20.363], [0.586, 2.413, 23.86], [9.402, 2.452, 20.15], [4.221, 2.379, 20.19], [6.966, 2.564, 19.504], [0.805, 6.241, 16.405], [9.32, 1.323, 15.535], [0.194, 6.002, 18.4], [8.142, 2.814, 16.072], [10.435, 9.385, 17.943], [5.52, 7.662, 22.025], [4.401, 5.912, 22.33], [2.996, 7.652, 21.845], [8.277, 2.419, 23.788], [7.986, 7.646, 19.65], [9.298, 7.608, 18.116], [4.136, 4.254, 18.253], [1.738, 7.661, 23.43], [1.737, 4.16, 23.436], [8.246, 4.165, 21.831], [2.55, 2.19, 18.143], [5.258, 5.999, 18.197], [8.246, 0.67, 21.831], [6.987, 0.666, 23.414], [9.411, 5.922, 20.16], [2.895, 0.805, 19.756], [8.277, 9.416, 23.781], [2.63, 3.951, 19.649], [6.52, 7.711, 18.127], [7.972, 0.628, 19.673], [2.994, 4.153, 21.852], [0.587, 9.413, 23.858], [4.403, 9.412, 22.322], [4.001, 9.525, 15.603], [1.739, 0.662, 23.432], [4.138, 5.983, 16.266], [0.274, 7.666, 22.036], [8.124, 4.198, 19.75], [5.839, 9.415, 23.844], [8.278, 5.919, 23.783], [1.158, 0.092, 19.093], [8.248, 7.663, 21.829], [9.313, 9.371, 20.071], [6.844, 5.722, 19.609], [5.517, 0.666, 22.029], [0.393, 2.072, 18.645], [5.406, 9.344, 18.612], [4.663, 2.254, 16.037], [4.513, 7.438, 10.822], [2.511, 2.148, 14.529], [4.043, 0.292, 18.079], [2.602, 7.781, 16.286], [1.427, 9.536, 16.539], [9.299, 7.977, 14.211], [4.798, 7.402, 13.765], [0.489, 1.632, 16.602], [6.775, 9.37, 20.092], [10.363, 2.007, 13.984], [1.705, 5.819, 19.871], [6.06, 4.676, 14.107], [5.284, 9.421, 14.09], [3.054, 7.108, 12.33], [0.043, 6.227, 14.371], [6.431, 4.584, 17.003], [6.604, 0.41, 18.092], [4.337, 4.253, 15.165], [7.069, 6.436, 13.678], [6.98, 8.344, 15.137], [5.31, 2.321, 18.024], [2.607, 0.899, 16.337]]}, "structure_after_r2SCAN": {"cell_angstrom": [10.5, 10.5, 29.0], "elements": "O O O O O Si Si O Si Si Si O Si Si O O O Si O Si Si O O Si Si Si O O O O O Si O O O O O O O O Si O O O Si O O O O O O O O Si O O O Si Si O Si Si Si O Si O Si O O O O O Hf O O O Hf O Hf O O O O O O O Hf O O O Hf Hf O O O O Hf O O O O O O Hf Hf O Hf O Hf O O Hf O O Hf Hf O O Hf O Hf O Hf O Hf O Hf O O Hf O Hf O O Hf O O O O O O O Hf Hf O O O O Lu O O O O O O O O Ce Ce Ce O O Ce Ce O Ce Lu", "tags": "10101100000011110010110100110001001100111010000101011100101101001011011021122222121211221221222121211111111222211122211221121112221212122121121111111111111111111111111", "positions_angstrom": [[6.777, 8.002, 12.076], [6.463, 9.793, 5.14], [8.805, 5.768, 12.425], [7.145, 3.904, 5.521], [1.707, 0.714, 12.406], [9.346, 0.829, 8.918], [5.062, 9.721, 5.978], [4.737, 3.018, 6.064], [2.286, 0.317, 6.057], [1.471, 7.931, 7.326], [6.609, 5.971, 8.413], [3.157, 4.156, 7.794], [1.364, 2.026, 13.304], [9.819, 6.049, 11.199], [1.229, 8.092, 8.902], [3.64, 9.406, 12.492], [5.326, 6.929, 8.038], [5.747, 4.28, 6.255], [0.764, 6.047, 11.968], [3.699, 2.698, 7.253], [0.296, 8.691, 10.072], [3.513, 4.8, 12.815], [3.79, 0.089, 5.421], [2.915, 3.838, 11.683], [8.681, 3.822, 6.088], [6.807, 9.943, 8.407], [10.034, 10.072, 9.7], [3.336, 0.255, 10.283], [4.597, 8.189, 5.868], [6.177, 4.528, 7.806], [0.676, 4.201, 8.432], [3.603, 1.783, 9.844], [8.748, 3.639, 7.708], [8.982, 10.395, 5.201], [9.74, 7.548, 10.517], [6.794, 6.306, 9.989], [1.889, 9.407, 6.769], [8.011, 6.479, 7.692], [9.698, 2.248, 9.637], [7.706, 0.707, 8.916], [2.122, 3.986, 9.02], [4.516, 2.015, 8.472], [8.632, 5.245, 15.179], [9.978, 0.842, 7.417], [9.97, 1.032, 5.801], [5.452, 10.163, 7.517], [8.366, 7.775, 5.378], [2.152, 2.419, 9.47], [2.732, 6.909, 7.074], [1.468, 8.965, 11.201], [0.962, 0.732, 5.193], [8.075, -0.091, 14.216], [9.416, 9.508, 16.048], [2.546, 10.149, 11.59], [9.45, 2.54, 5.442], [2.49, 1.681, 6.931], [1.499, 3.252, 12.224], [7.912, 9.303, 5.719], [8.182, 4.214, 16.349], [6.476, 9.006, 9.669], [9.066, 6.73, 6.432], [6.145, 7.714, 10.611], [4.341, 6.862, 6.729], [4.889, 5.607, 5.824], [8.51, 8.962, 14.815], [9.337, 5.275, 5.751], [9.721, 3.747, 9.003], [3.994, 2.683, 11.17], [0.046, 7.358, 6.763], [2.604, 4.792, 10.352], [9.438, 4.896, 10.099], [7.828, 9.237, 7.352], [9.91, 9.278, 22.065], [4.482, 5.908, 19.849], [1.52, 7.714, 18.301], [0.522, 0.528, 21.785], [7.241, 7.527, 23.156], [6.09, 2.278, 23.595], [4.65, 2.276, 22.075], [3.282, 9.269, 23.538], [2.036, 7.234, 14.048], [0.838, 5.778, 23.601], [1.128, 3.932, 18.188], [6.09, 5.781, 23.595], [9.159, 4.45, 17.657], [9.477, 0.651, 17.897], [7.242, 4.028, 23.161], [3.28, 5.772, 23.549], [4.178, 9.244, 19.946], [0.523, 4.026, 21.788], [9.907, 2.278, 22.068], [3.066, 7.364, 19.558], [3.244, 0.526, 21.59], [5.77, 4.026, 21.779], [3.281, 2.268, 23.554], [4.197, 7.617, 17.878], [9.908, 5.778, 22.064], [1.819, 2.233, 20.107], [0.838, 2.275, 23.605], [9.638, 2.314, 19.893], [4.459, 2.244, 19.92], [7.186, 2.425, 19.275], [1.05, 6.076, 16.188], [9.436, 1.126, 15.482], [0.438, 5.854, 18.203], [8.278, 2.646, 15.952], [10.648, 9.23, 17.742], [5.771, 7.524, 21.77], [4.653, 5.774, 22.074], [3.248, 7.514, 21.589], [8.529, 2.281, 23.533], [8.211, 7.498, 19.403], [9.52, 7.433, 17.876], [4.317, 4.128, 17.93], [1.99, 7.523, 23.174], [1.988, 4.023, 23.181], [8.498, 4.028, 21.576], [2.78, 2.046, 17.891], [5.49, 5.867, 17.973], [8.498, 0.532, 21.576], [7.238, 0.528, 23.158], [9.651, 5.773, 19.918], [3.111, 0.661, 19.51], [8.529, 9.278, 23.526], [2.874, 3.816, 19.402], [6.741, 7.57, 17.893], [8.197, 0.504, 19.42], [3.245, 4.015, 21.597], [0.839, 9.275, 23.602], [4.655, 9.274, 22.067], [4.205, 9.46, 15.36], [1.99, 0.524, 23.176], [4.434, 5.91, 16.011], [0.526, 7.528, 21.78], [8.335, 4.054, 19.53], [6.09, 9.278, 23.588], [8.53, 5.782, 23.528], [1.358, -0.015, 18.852], [8.5, 7.526, 21.573], [9.554, 9.251, 19.776], [7.082, 5.598, 19.388], [5.768, 0.528, 21.773], [0.618, 1.962, 18.394], [5.635, 9.212, 18.366], [4.809, 2.122, 15.765], [4.551, 7.423, 10.721], [2.532, 2.242, 14.407], [4.269, 0.158, 17.833], [2.853, 7.697, 16.038], [1.635, 9.404, 16.322], [9.405, 7.87, 14.02], [4.848, 7.28, 13.611], [0.698, 1.487, 16.366], [7.013, 9.241, 19.838], [10.371, 1.862, 13.872], [1.944, 5.681, 19.649], [6.051, 4.483, 13.956], [5.496, 9.316, 13.817], [3.097, 7.044, 12.21], [0.13, 6.13, 14.242], [6.65, 4.434, 16.879], [6.824, 0.285, 17.846], [4.269, 4.078, 15.047], [7.037, 6.226, 13.655], [7.084, 8.159, 15.013], [5.529, 2.184, 17.791], [2.816, 0.776, 16.099]]}, "run_times": ["melt and quench of 2 cells with the learned potential PET-MAD, 64 runs (167 atoms): 2,022 to 11,481 s each on 4 vCPUs (AMD EPYC, Intel Xeon).", "r²SCAN relaxation, 128 runs (167 atoms): 419 to 11,751 s each on 16 vCPUs (AMD EPYC, Intel Xeon).", "HSE06 single point, 4 runs (167 atoms): 603 to 1,278 s each on 16 vCPUs (AMD EPYC, Intel Xeon)."]}